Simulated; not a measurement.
{"formula": "C20H8Br2O2", "space_group": "P2_1/c", "property": "orbital make-up of the electronic states", "method": {"name": "r²SCAN+rVV10, with Löwdin's projections of the states", "program": "our DFT code", "known_error": "In our tests on 61 crystals, our DFT code and VASP agreed within 0.05 eV on a centre and 1 point on a share nine times in ten, but another choice of orbitals often changes a share by 10 to 60% of itself, and typically moves a centre by 0.1 eV, or by 0.3 for an early metal's d and 0.7 for a metal's p."}, "notes": ["Our DFT code projects the states on free atoms' orbitals, made orthogonal by Löwdin's method, and our own script averages over energy, so counts and shares are approximate.", "A shell's centre is the mean energy of the middle 80% of its filled states, over all its element's atoms, and its marks are the means around their 10% and 90% points. Its count includes its share of the bonds, so a formally empty shell has one too.", "Energies are from the valence-band top, and states are counted down to −12 eV. A shell may have gaps between its marks, so its centre is a mean and needn't be a level. Weight in a distant band can pull a mark far out, and the centre too.", "The shares of the highest filled and the lowest empty state are means over any states that are degenerate with them. Those within 0.3 eV can differ, since a flatter band nearby can outweigh that state.", "The rest of the states lies in shells that aren't named, such as most elements' outer s, or in no orbital, as between the atoms.", "These states are calculated without spin–orbit coupling, which would split Br 4p."], "caution": "Some of these results are doubtful; see the notes after them.", "values": {"filled_shells": {"C 2p": {"electrons_per_atom": 2.7, "centre_eV": -5.27, "lower_mark_eV": -9.7, "upper_mark_eV": -1.5}, "H 1s": {"electrons_per_atom": 0.7, "centre_eV": -6.32, "lower_mark_eV": -10.1, "upper_mark_eV": -3.7}, "O 2p": {"electrons_per_atom": 4.6, "centre_eV": -4.02, "lower_mark_eV": -7.2, "upper_mark_eV": -1.1}, "Br 4p": {"electrons_per_atom": 5.0, "centre_eV": -2.78, "lower_mark_eV": -5.8, "upper_mark_eV": -1.2}}, "shares_within_0.3_eV_of_the_valence_band_top_percent": {"C 2p": 83, "Br 4p": 16, "the rest": 1}, "shares_within_0.3_eV_of_the_conduction_band_bottom_percent": {"C 2p": 75, "O 2p": 22, "the rest": 2}, "shares_of_the_highest_filled_state_percent": {"C 2p": 81, "Br 4p": 18, "O 2p": 1, "the rest": 1}, "shares_of_the_lowest_empty_state_percent": {"C 2p": 76, "O 2p": 21, "Br 4p": 1, "the rest": 2}}, "structure": {"cell": {"a": 3.793, "b": 13.48, "c": 13.886, "beta": 96.49}, "sites": [["C", "4e", 0.0537, 0.093, 0.4665], ["C", "4e", 0.0547, 0.7487, 0.4692], ["C", "4e", 0.0877, 0.2016, 0.4479], ["C", "4e", 0.0816, 0.5804, 0.9439], ["C", "4e", 0.0979, 0.6487, 0.4529], ["C", "4e", 0.1371, 0.0143, 0.4088], ["C", "4e", 0.1472, 0.6787, 0.9039], ["C", "4e", 0.2374, 0.6223, 0.3679], ["C", "4e", 0.2777, 0.7068, 0.8188], ["C", "4e", 0.3239, 0.6922, 0.301], ["H", "4e", 0.0281, 0.5939, 0.5045], ["H", "4e", 0.2417, 0.0268, 0.3402], ["H", "4e", 0.3459, 0.6528, 0.7662], ["H", "4e", 0.434, 0.6698, 0.2357], ["O", "4e", 0.2136, 0.2399, 0.3802], ["Br", "4e", 0.3167, 0.0144, 0.8451]], "relaxed_in": "r²SCAN+rVV10", "starting_structure": "a measured one from the Crystallography Open Database"}, "ground_state": {"method": "r²SCAN+rVV10", "program": "our DFT code", "energy_above_hull_meV_per_atom": 255, "magnetic_order": "none"}, "notes_on_the_results": {"notes": ["What a shell has below the lowest energy that is counted, as in the 2s bands of N, O and F, is left out, so its count can be short. That limit may run through a band here, so the marks and centres of H 1s may depend on it.", "The remaining notes are on the crystal's structure and ground state.", "Its volume ends 5% smaller than in the measured structure from which it began. The calculation leaves out thermal and zero-point expansion.", "In our tests on crystals of molecules, so narrow a gap in r²SCAN+rVV10 was typically 25 to 40% narrower than HSE06's, which may itself be too narrow."]}, "run_times": {"this_property": ["Our DFT code, r²SCAN+rVV10 single point with density of states (64 atoms, 63 k-points, 300-point k-mesh for the density of states): 3.2 min on 16 vCPUs (Intel Xeon)."]}}